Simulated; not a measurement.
{"formula": "Ba2NpTiO6", "space_group": "Fm-3m", "property": "Mössbauer parameters", "of": {"nucleus": "237Np"}, "method": {"name": "r²SCAN", "program": "dft", "known_error": "In our tests its isomer shifts missed 6 measured ones by 6 mm/s on average, of a range of 92."}, "notes": ["The parameters are for atoms at rest. They are calculated with harder PAW data than usual. Velocities are for the γ ray of 59.54 keV. They are calculated without the U, on the structure and in the magnetic order that r²SCAN+U gave. The coupling is eQVzz, for the ground level's tabulated quadrupole moment Q of +3886 mb (Stone, IAEA, INDC(NDS)-0833, 2021).", "The isomer shift is against NpAl₂, from the density at the nucleus by a straight line that is fitted to the measured shifts of 6 sites. So few sites, of which only one is in a metal, make the known error itself unsure. The one of Np(VI) was missed by 16 mm/s when it was left out of the fit. We haven't compared this nucleus's calculated couplings with measured ones.", "Spin–orbit coupling is left out, which can move the gradients at and beside Np. In our tests it moved some heavy elements' by next to nothing, and Bi's in Bi₂Se₃ by over half.", "The gradients are those of the magnetic state, whose order, uneven filling of the orbitals or slight distortion can give a site a gradient or an asymmetry that the structure's symmetry forbids.", "The remaining notes are on the crystal's structure and ground state.", "The ground state's moments on neptunium are the spins alone, without the orbital moments that spin–orbit coupling brings. The real moments on neptunium, and their order, may be quite different, or they may vanish.", "With spin–orbit coupling a gap in r²SCAN+U is usually too narrow, so it needn't be nearer the real one than the gap without.", "r²SCAN+U can choose the wrong magnetic order, or give one to a crystal that really has none."], "caution": "The crystal's structure or ground state is in some doubt; see the notes after the results.", "structure": {"cell": {"a": 8.414}, "sites": [["Ba", "8c", 0.25, 0.25, 0.25], ["Np", "4a", 0, 0, 0], ["Ti", "4b", 0.5, 0.5, 0.5], ["O", "24e", 0.2644, 0, 0]], "relaxed_in": "r²SCAN+U (U = 1 eV on Np and 1.4 eV on Ti)", "starting_structure": "a calculated one from the Open Quantum Materials Database"}, "values": {"sites": {"Np": {"isomer_shift_mm_per_s": -13, "quadrupole_coupling_mm_per_s": null}}}, "ground_state": {"method": "r²SCAN+U", "program": "dft", "energy_above_hull_meV_per_atom": 13, "magnetic_order": "antiferromagnetic"}, "notes_on_the_results": {"notes": ["At Np the calculation gives a quadrupole coupling eQVzz of −0.15 mm/s, from Vzz = −0.075 along ⟨111⟩ and η = 0, with Vzz in 10²¹ V/m².", "No quadrupole coupling is given as a value, since the f shell may be partly filled, and this calculation can't be relied on for which of its orbitals are filled.", "No hyperfine field is given, since at Np it usually comes mostly from the 5f electrons' orbital moment, which needs spin–orbit coupling.", "The structure's symmetry would allow no gradient at Np, but the magnetic order, or a distortion too slight to be shown, breaks that symmetry.", "The remaining notes are on the crystal's structure and ground state.", "The electrons with a U may settle in several states, and this is the lowest that a search found in this cell."]}, "run_times": {"this_property": ["r²SCAN single point (20 atoms, 32 k-points, spin-polarised): 35 s on 4 vCPUs (Intel Xeon).", "r²SCAN single point (20 atoms, 196 k-points, spin-polarised): 30 s on 16 vCPUs (Intel Xeon).", "r²SCAN single point with electric field gradients (20 atoms, 196 k-points, spin-polarised, 800 eV cutoff): 96 s on 16 vCPUs (Intel Xeon).", "Together these used 36 vCPU-minutes."]}}